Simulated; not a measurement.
{"formula": "KNaOsBr6", "space_group": "P-31c", "property": "refractive index and optical absorption", "method": {"name": "r²SCAN+rVV10 by independent particles, moved to HSE06's gap, without excitons, local fields, phonons or spin–orbit coupling", "program": "dft", "known_error": "We have no test on magnets, and in our tests on 54 other crystals with direct gaps over 1.2 eV, it missed the refractive index measured below the gap by 3% on average."}, "notes": ["Spin–orbit coupling, which is left out, may change the gap and this spectrum.", "The onsets share the error of HSE06's gap. In our one test on a magnet of a 4d or 5d metal HSE06's gap was about 2 eV wider than the measured one, and in 44 magnetic insulators of 3d metals it missed by 0.7 eV on average.", "The remaining notes are on the crystal's structure and ground state.", "Without a U, the gap in r²SCAN+rVV10 of a compound with moments on an open d shell can be several times too narrow.", "The magnetic orders were compared without spin–orbit coupling, which is strong on Os, and can change which is lowest.", "r²SCAN+rVV10 can choose the wrong magnetic order, or give one to a crystal that really has none."], "caution": "Some of these results are doubtful; see the notes after them.", "structure": {"cell": {"a": 7.178, "c": 12.91}, "sites": [["K", "2b", 0, 0, 0], ["Na", "2c", "1/3", "2/3", 0.25], ["Os", "2d", "2/3", "1/3", 0.25], ["Br", "12i", 0.0446, 0.391, 0.6375]], "relaxed_in": "r²SCAN+rVV10", "starting_structure": "a calculated one from the Alexandria database"}, "values": {"refractive_index_at_long_wavelengths": 2.01, "electronic_permittivity": 4.02, "refractive_index_at_589_nm": 1.92, "refractive_index_at_589_nm_by_polarisation": {"across c": 1.9, "along c": 1.99}, "birefringence_at_long_wavelengths": 0.051, "birefringence_at_589_nm": 0.274, "abbe_number": null, "onset_of_direct_absorption_at_1_per_μm_eV": 1.54, "onset_above_band_gap_eV": 0.05, "onset_of_direct_absorption_at_10_per_μm_eV": 1.6, "direct_absorption_at_589_nm_per_μm": 6.2, "efficiency_of_an_ideal_solar_cell_0.5_μm_thick_by_direct_absorption_percent": 19.2}, "ground_state": {"method": "r²SCAN+rVV10", "program": "dft", "energy_above_hull_meV_per_atom": 64, "magnetic_order": "antiferromagnetic"}, "notes_on_the_results": {"notes": ["Every transition is moved up by 1.06 eV, which makes the least direct gap 1.51 eV, as in HSE06. The band gap in HSE06 is 1.49 eV, and without phonons nothing is absorbed between the two.", "The transition across r²SCAN+rVV10's least direct gap is forbidden or nearly so: its Kane energy 2|p|²/m is under 0.01 eV. No transition at that point up to 3.0 eV higher has a mean Kane energy of 1 eV. But absorption is strong just above that gap, so the transition across the least direct gap doesn't describe the edge.", "The polarisations' onsets lie close together: their spread, from where one reaches 1 per μm to where all do, is 0.06 eV.", "Up to 9 eV, the mean ε₂, smoothed by 0.1 eV, has 5 peaks, of which the lowest in energy and the most prominent are 1.6 at 1.6 eV, 3.2 at 3.5 eV, 3.6 at 5.2 eV and 5.7 at 6.8 eV.", "Light of 589 nm lies above the direct gap, so the index there is the real part of a complex one, which we haven't tested and which can change fast with the wavelength. The mean index rises by 0.4147 from 656 to 486 nm, for an Abbe number of 2.2, which doesn't count, since the crystal absorbs at or near those wavelengths.", "Sunlight (AM1.5G) offers 29.3 mA/cm² above the band gap of 1.49 eV, of which a film 500 nm thick on a mirror, with no reflection at its front, absorbs 17.7. With only the radiative loss of a perfect absorber with that gap, a film's efficiency would be 19.2%. That is as uncertain as the absorption near the edge.", "The shift exceeds the gap that it corrects, so the strength of the absorption near the edge is uncertain. Where that absorption is strong, the index is uncertain too, even at long wavelengths. In a magnet one shift for all transitions is crude, and those within an ion's own shell, which colour many such crystals, are missing. Its magnetic order, with its orbitals, has less symmetry than the given structure, and so adds to any difference between polarisations. Domains, or warmth, would average that part out. If p, d or f levels of Os form a band edge, spin–orbit coupling mixes them, which can brighten a weak or forbidden transition, though not one that parity forbids.", "The order of its spins splits polarisations that the given structure makes alike, so the spread of the onsets is unsure, and the birefringence may owe something to that order.", "The remaining notes are on the crystal's structure and ground state.", "In its magnetic order, a distortion strains the crystal by up to 0.6% and shifts atoms by up to 0.05 Å, which is averaged out in the structure that is given.", "By the formula's charges, its Os has four 5d electrons, and in an octahedron spin–orbit coupling usually leaves such an ion with no moment (J = 0). So the real crystal may well have no moments on Os, and no order of them. In our tests K₂OsBr₆ and Ba₂YIrO₆ kept their moments even with the coupling, though both are really non-magnetic (Warzanowski et al., doi:10.1103/PhysRevB.108.125120, 2023; and Hammerath et al., arXiv:1707.06027, 2017)."]}, "run_times": {"this_property": ["HSE06 single point with band energies (36 atoms, 6 k-points, bands at 6 k-points, spin-polarised): 1.9 min on 32 vCPUs (Intel Xeon).", "r²SCAN+rVV10 single point with independent-particle optics (36 atoms, 45 k-points, 370 bands, k·p interpolation between the k-points, spin-polarised): 7.9 min on 16 vCPUs (Intel Xeon).", "r²SCAN+rVV10 single point with independent-particle optics (36 atoms, 45 k-points, 1 k-point for the optics, 67 empty bands, spin-polarised): 4.8 min on 16 vCPUs (Intel Xeon).", "Together these used 4.4 vCPU-hours."]}}